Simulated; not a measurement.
{"formula": "YPuI6", "space_group": "C2", "property": "relaxed structure and formation energy", "method": {"name": "r²SCAN+rVV10", "program": "dft", "known_error": "On compounds of Pa to Cm in our tests, with or without rVV10, it missed over 50 measured formation enthalpies by 0.07 to 0.08 eV per atom and 147 volumes by 2.2% on average."}, "notes": ["The values with spin–orbit coupling rest on a further run, with no atom moved and the spins started along c. All the others leave it out. With Pa to Cm we haven't tested the coupling's effect on the formation energy against measurement, and it can differ much between functionals and between programs.", "The hull is built from a list of measured and predicted phases of these elements, in the same method. Most of those were relaxed by a learned potential and then loosely by DFT, which in a few left the potential's cell as it was.", "In our tests the cohesive energies of 22 transition metals missed by 0.4 eV per atom on average, and a compound carries its elements' errors in proportion.", "In our tests the cohesive energies of Th to Cm missed by up to 1 eV per atom.", "The density takes Pu's mass number as 244.", "A label such as I1 counts that element's sites, in the structure's order.", "Through its 6 I, Y shares edges with 3 Pu. Through its 6 I, Pu shares edges with 3 Y.", "Our list of phases has no other structure of this formula, so none was compared.", "A partly filled 5f shell has several states in r²SCAN, and a calculation can end in one that is up to 0.1 eV per atom above the lowest, with another gap and another ranking of the magnetic orders.", "The moments on plutonium are the spins alone, without the orbital moment, which opposes the spin and is usually as large or larger. The real moments on plutonium, and their order, may be quite different, or they may vanish. With five 5f electrons plutonium's real moment is about 1 μB at most, and with six it is zero, so a larger spin here doesn't mean a larger real moment.", "Plutonium has no stable isotope, so this crystal is radioactive.", "With spin–orbit coupling a gap in r²SCAN+rVV10 is usually too narrow, so it needn't be nearer the real one than the gap without.", "r²SCAN+rVV10 can choose the wrong magnetic order, or give one to a crystal that really has none."], "caution": "Some of these results are doubtful; see the notes after them.", "structure": {"cell": {"a": 7.626, "b": 13.133, "c": 7.428, "beta": 110.02}, "sites": [["Y", "2a", 0, 0, 0], ["Pu", "2a", 0, 0.3328, 0], ["I", "4c", 0.2428, 0.1635, 0.2543], ["I", "4c", 0.2418, 0.9986, 0.7508], ["I", "4c", 0.2479, 0.8388, 0.2516]], "relaxed_in": "r²SCAN+rVV10", "before_relaxation": {"source": "a calculated one from the Open Quantum Materials Database", "space_group": "C2", "cell": {"a": 7.735, "b": 13.417, "c": 7.713, "beta": 109.08}, "sites": [["Y", "2a", 0, 0, 0], ["Pu", "2a", 0, 0.3322, 0], ["I", "4c", 0.2262, 0.1627, 0.2471], ["I", "4c", 0.242, 0.9926, 0.7579], ["I", "4c", 0.2482, 0.8429, 0.2419]]}}, "values": {"formation_energy_eV_per_atom": -1.511, "energy_above_hull_meV_per_atom": 8, "cohesive_energy_eV_per_atom": 3.61, "band_gap_eV": 1.01, "gap_is_direct": true, "least_direct_gap_eV": 1.01, "density_g_per_cm3": 5.2, "volume_Å3_per_atom": 43.68, "magnetic_order": "ferromagnetic", "kind_of_order_is_decided_in_this_method": false, "net_moment_μB_per_formula_unit": 5.0, "formation_energy_with_spin_orbit_eV_per_atom": -1.482, "band_gap_with_spin_orbit_eV": 0.84, "dimensions_of_bonding": 2, "is_polar": true, "nearest_neighbours_Å": {"Y–I": 3.02, "Pu–I": 3.09}, "neighbours": {"Y": "6 I (2 at 3.02 and 4 at 3.03 Å) [YI₆ octahedron]", "Pu": "6 I (4 at 3.09 and 2 at 3.11 Å) [PuI₆ octahedron]", "I1": "1 Y at 3.03 Å and 1 Pu at 3.09 Å", "I2": "1 Y at 3.03 Å and 1 Pu at 3.09 Å", "I3": "1 Y at 3.02 Å and 1 Pu at 3.11 Å"}, "lowest_mixture_of_other_formulas": [{"formula": "PuI3", "space_group": "Cmcm", "share_of_atoms": 0.5, "formation_energy_eV_per_atom": -1.414, "structure_is_from": "the Materials Project"}, {"formula": "YI3", "space_group": "R-3", "share_of_atoms": 0.5, "formation_energy_eV_per_atom": -1.624, "structure_is_from": "the Materials Project"}], "energy_above_that_mixture_meV_per_atom": 8}, "notes_on_the_results": {"notes": ["DFT reaches this structure both by itself and after a learned potential has taken the relaxation's first steps. No distortion of lower symmetry was looked for, except any that an order of spins or orbitals brings, so the crystal may be unstable against one.", "The strongest bonds, judged by their lengths, form layers, and the shortest contact between those is I–I at 4.25 Å.", "The formation energy is relative to hcp Y (ferromagnetic in r²SCAN+rVV10, unlike the real metal; the moments lower that metal by about 40 meV per Y atom), distorted δ-Pu (not its usual form, antiferromagnetic in r²SCAN+rVV10, unlike the real metal) and solid I₂.", "The magnetic order is undecided, since the lowest states are too close to rank with confidence.", "The band gap is direct, at the zone-boundary point k = (0, 1, 0). Both edges of the gap belong to the majority spin. The valence bands are as high at the zone-boundary point k = (0.5, 0.5, 0), to within 0.01 eV. r²SCAN puts the filled 5f levels of plutonium too high and the empty ones too low, so the real gap may be much wider than r²SCAN's, as it was by 1.5 to 2 eV in our tests of three dioxides. Here k is in the reciprocal axes of the conventional cell."]}, "run_times": {"relaxation_and_ground_state": ["The learned potential PET-OMat, first guess at the structure, which DFT may not use (8 atoms): 15 s on 4 vCPUs (AMD EPYC).", "r²SCAN+rVV10 single point, 9 runs (8 atoms, spin-polarised): from 2.4 min (30 k-points, light settings) to 14 min (3×3×3 k-mesh) on 4 vCPUs (Intel Xeon), summing to 41 min.", "r²SCAN+rVV10 single point, 8 runs (spin-polarised): from 60 s (16 atoms, 20 k-points, light settings) to 31 min (16 atoms, 60 k-points) on 16 vCPUs (Intel Xeon), summing to 52 min.", "r²SCAN+rVV10 relaxation, 6 runs (spin-polarised): from 2.1 min (8 atoms, 3×3×3 k-mesh, 2 steps) to 16 min (16 atoms, 75 k-points, 2 steps) on 16 vCPUs (Intel Xeon), summing to 40 min.", "r²SCAN+rVV10 relaxation (16 atoms, 60 k-points, spin-polarised, 6 steps): 25 min on 32 vCPUs (Intel Xeon).", "r²SCAN+rVV10 single point with band energies, 2 runs (8 atoms, 150 k-points, spin-polarised): 4.7 min (bands at 31 k-points) and 6.1 min (bands at 79 k-points) on 16 vCPUs (Intel Xeon).", "r²SCAN+rVV10 single point with band energies (8 atoms, 3×3×3 k-mesh, bands at 14 k-points, spin-polarised): 8.1 min on 4 vCPUs (Intel Xeon).", "r²SCAN+rVV10+SOC single point with band energies, 2 runs (8 atoms, 3×3×3 k-mesh): 4.8 min (bands at 14 k-points) and 18 min (with a search for the band edges over many further k-points) on 16 vCPUs (Intel Xeon).", "Together these used 50 vCPU-hours."]}}